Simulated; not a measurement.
{"formula": "HgSe", "space_group": "F-43m", "property": "sound speeds, the Debye temperature, and rough estimates of the thermal conductivity", "method": {"name": "Christoffel's equation for sound, starting from the crystal as relaxed in MS2", "program": "VASP 6.6.1", "run_in": "MS2", "by_quantity": ["Debye temperature, longitudinal speed of sound, transverse speed of sound: MS2, from the elastic constants"], "in_general": "The elastic constants, from strained cells in the ground state's own method, give the speeds and the Debye temperature. Cahill's model gives the conductivity of a glass, and Slack's formula a rough one for the crystal, with no scattering calculated and the anharmonicity guessed from Poisson's ratio. In our test on 51 measured crystals, with r²SCAN's elastic constants, Slack's was typically off by a factor of 2.6, either way. The ground state's own program gives the stresses. Our own scripts fit the elastic constants to them, and apply the published formulas."}, "structure": {"cell": {"a": 6.151}, "sites": [["Hg", "4a", 0, 0, 0], ["Se", "4c", 0.25, 0.25, 0.25]], "relaxed_in": "MS2", "starting_structure": "a measured one from the Crystallography Open Database"}, "values": {"longitudinal_sound_speed_of_a_polycrystal_in_km/s": 2.92, "shear_sound_speed_of_a_polycrystal_in_km/s": 1.29, "Debye_mean_of_the_sound_speeds_in_km/s": 1.44, "highest_sound_speed_in_any_direction_in_km/s": 3.12, "lowest_sound_speed_in_any_direction_in_km/s": 0.94, "acoustic_impedance_of_a_polycrystal_in_MRayl": 23.3, "Debye_temperature_from_the_elastic_constants_in_K": 139, "least_lattice_thermal_conductivity_at_300_K_by_Cahill's_model_in_W/(m_K)": 0.32, "lattice_thermal_conductivity_at_300_K_by_Slack's_formula_in_W/(m_K)": null}, "notes_on_the_results": {"notes": ["Sound, from the elastic constants by VASP's MS2: in a polycrystal 2.92 km/s lengthwise and 1.29 in shear, from a bulk modulus of 50.1 GPa, a shear modulus of 13.4 GPa and a density of 7.98 g/cm³. Its acoustic impedance is 23.3 MRayl.", "The three waves' speeds in km/s are 2.73, 1.60 and 1.60 along a. Over all directions they range from 0.94 to 3.12.", "Debye temperature: 139 K, from a mean speed of 1.44 km/s, which is over the single crystal's directions and weights the slowest waves most.", "Cahill's model gives 0.32 W/(m K) at 300 K for the conductivity that its lattice would have as a glass, which is roughly the least that it could have.", "In MS2 it is a metal, whose electrons carry and scatter heat, so Slack's estimate is left out."]}, "run_times": {"this_calculation": ["The learned potential PET-OMat, finite-difference Hessian to precondition DFT's relaxation, 2 runs (2 atoms): 6 to 7 s each on 4 vCPUs (AMD EPYC).", "VASP, MS2 relaxation in a fixed cell for the elastic constants, 2 runs (2 atoms, 19×19×19 k-mesh, 3 steps): 7.6 to 9.6 min each on 16 vCPUs.", "Together these used 4.6 vCPU-hours."]}}